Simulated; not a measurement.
{"formula": "Fe3Sn2Ge", "space_group": "P6/mmm", "property": "band gap", "method": {"name": "HSE06, without phonons or spin–orbit coupling", "program": "dft", "known_error": "In our tests HSE06 closed several narrow gaps, of up to 0.3 eV, and an optical one of 0.75 eV. A zero can also be false where the real crystal has a lower symmetry."}, "notes": ["The remaining notes are on the crystal's structure and ground state.", "r²SCAN puts the magnetic metals Cr, Fe and Co too low in energy beside many of their compounds, so one that has been made can seem unstable, most of all where that element is among its competing phases. r²SCAN puts grey tin, the reference for Sn, about 0.1 eV per atom too far below white tin, the metal (against the real difference in Mehl et al., arXiv:2010.07168). So a metal's formation energy can be about 0.1 eV too high for each Sn atom, as our fit to measured intermetallics also finds, with a wide scatter. That changes its energy above the hull only where elemental Sn is a competing phase.", "r²SCAN can give a metal moments that are too large, or that the real one lacks, and can choose the wrong order."], "values": {"band_gap_eV": 0.0}, "structure": {"cell": {"a": 5.122, "c": 4.573}, "sites": [["Fe", "3f", 0.5, 0, 0], ["Sn", "2d", "1/3", "2/3", 0.5], ["Ge", "1a", 0, 0, 0]], "relaxed_in": "r²SCAN", "starting_structure": "a calculated one from the Open Quantum Materials Database"}, "ground_state": {"method": "r²SCAN", "program": "dft", "energy_above_hull_meV_per_atom": 117, "band_gap_eV": 0.0, "band_gap_with_spin_orbit_eV": 0.0, "magnetic_order": "ferromagnetic"}, "notes_on_the_results": {"notes": ["Neither spin has a gap at the Fermi level in HSE06."]}, "run_times": {"this_property": ["HSE06 single point with band energies (6 atoms, 162 k-points, bands at 7 k-points, spin-polarised): 3.9 min on 16 vCPUs (AMD EPYC).", "HSE06 single point (6 atoms, 162 k-points, spin-polarised): 49 s on 16 vCPUs (AMD EPYC).", "Together these used 75 vCPU-minutes."]}}